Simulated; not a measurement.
{"subject": "AlSb with O on 3.12% of the Sb sites (5.4×10²⁰ cm⁻³)", "series": ["Dopants on 3.12% of the Sb sites of AlSb (5.4×10²⁰ cm⁻³)", "O on Sb in AlSb"], "host": {"name": "AlSb", "space_group": "F-43m", "conventional_vectors_ang": {"a": [6.158, 0.0, 0.0], "b": [0.0, 0.0, 6.158], "c": [0.0, -6.158, 0.0]}, "about": "Its lattice was relaxed beforehand in our DFT code, with r²SCAN+rVV10.", "conduction_edge_at": "0.88 of the way from Γ to X", "valence_edge_at": "Γ"}, "cell": {"about": "One neutral dopant in a periodic cell with the undoped lattice, so the dopants form an ordered array, all of them substitutional, with no pairs, clusters or compensating defects. It doesn't show whether so much can be dissolved, or how much of it would be active in a real sample. In particular, one neutral dopant can't form a negative DX centre by taking another's electron.", "formula": "Al32Sb31O", "nearest_dopants_apart_ang": 12.3, "vectors_ang": [[12.316, 0.0, 0.0], [0.0, 12.316, 0.0], [0.0, 0.0, 12.316]]}, "structure": {"method": "r²SCAN in VASP 6.6.1 (our patched build), on a k-mesh of 3×3×3, through Γ, with our own optimiser. PBEsol first relaxed 6 starts with no symmetry in a cell of 64 atoms: the dopant on its site, with its neighbours moved out or in, with a bond broken in either of two ways, and shaken. r²SCAN then relaxed the lowest few there, each with the symmetry that it nearly had, and the best once more with no symmetry and a bond stretched. A form with less symmetry is taken only if it's lower by about 0.03 eV. In r²SCAN, a dopant whose valence differs from the replaced atom's began with a moment, and unless one is given lost it, or was lower without it. A hybrid's own relaxation, which wasn't run, might trap a carrier that this leaves free.", "site": "Sb site, beside 4 Al", "point_group": "3m", "keeps_the_site's_symmetry": false, "dopant's_move_ang": 0.77, "bonds_ang": ["Al 1.919", "Al 1.919", "Al 1.919", "Al 3.498"], "moment_bohr_magnetons": 0.99, "the_replaced_atom's_bonds_ang": ["Al 2.667", "Al 2.667", "Al 2.667", "Al 2.667"], "atoms_near_the_dopant_ang": ["O 0.000 0.000 0.000", "Al -0.860 0.860 1.483", "Al -0.860 -1.483 -0.861", "Al 1.484 0.860 -0.861", "Al 2.020 -2.020 2.020", "Sb 0.401 2.602 -2.603", "Sb -2.603 -0.401 -2.603", "Sb -2.603 2.602 0.401", "Sb 0.418 2.490 3.347", "Sb 0.418 -3.347 -2.490", "Sb 3.347 -0.418 -2.490", "Sb 3.347 2.490 0.418", "Sb -2.490 -0.418 3.347", "Sb -2.490 -3.347 0.418"], "other_forms": [{"energy_over_it_eV": 0.65, "site": "Sb site, beside 4 Al", "point_group": "-43m", "keeps_the_site's_symmetry": true, "dopant's_move_ang": 0.0, "bonds_ang": ["Al 2.129", "Al 2.129", "Al 2.129", "Al 2.129"]}]}, "lattice_strain": {"method": "r²SCAN in VASP 6.6.1 (our patched build): the doped cell's stress, less the undoped cell's and corrected for the plane waves' cutoff and the forces left on its atoms, over the host's stiffness. This is the strain that would free the cell, to first order, averaged over the dopant's orientations. It includes the free carriers' own effect. The bands below are at the undoped lattice, and the gap's further change is the undoped host's under this strain, in r²SCAN.", "known_error": "Against measured lattices, for 17 dopants in Si, Ge, diamond, GaAs, GaSb and two oxides, the median error in the strain over the dopants' density was 0.25 Å³, or 9%, with every sign right, which passed our check. In those oxides, Nb's in SrTiO₃ was 1% too large, and Sn's in In₂O₃ 37% too small. It has no layered host.", "mean_linear_strain_percent": -0.651, "linear_strain_over_the_dopants'_density_ang3": -12.17, "gap's_further_change_eV": -0.027}, "bands": {"method": "Each method is a self-consistent run in VASP 6.6.1 (our patched build) on the structure above, with a Gaussian smearing of 0.08 eV and no spin–orbit coupling. Our own script unfolds its orbitals by projecting them on the host's Bloch states. A doped cell's band edge is where most of the weight of the host's edge state has gone, so the dopant's own states may lie in the gap beyond it. Where the dopant splits degenerate states, an edge or valley is the mean of those that fold onto one k-point of the cell. Changes are from the same cell with no dopant, and an edge's own shift is against the mean potential at the cores of the host's atoms beyond the dopant's neighbours. A share on an atom is that of the weight within all the atoms' spheres. Carriers count as free where over half of their orbital (or 35%, if that gives a whole number of them) lies on the host's few states nearest the edge, or nearly all on its nearest dozen, and the edge itself holds some. Two filled orbitals that share one such state evenly count as one. The plane waves reach 430 eV, with the PAW files Al_GW, O_GW and Sb_GW. The array folds host states near the conduction edge onto each other, and the dopant's self-consistent potential mixes them. The scattering potential is the root-mean-square matrix element between those that first become nearly level, about 0.02 eV from the edge and 1.02 Å⁻¹ apart, times the cell's volume. Where a second band is nearly level at the same wavevector, the mean includes the element with it too, which may be zero by symmetry. In the Born approximation the rate of scattering between them goes as its square. It isn't a mobility, and says nothing of scattering between other states. It's left out where the dopant mixes them strongly with further levels. Levels are from the doped cell's valence edge, and their ranges are over the k-points that were run. The dopant's own are the states with over a quarter of their weight on it, within the energies that were looked at.", "known_error": "Which of a dopant's carriers are bound, and its own levels, weren't checked against measurements, and one dopant in a cell can't be a mixture of charge states. Mo on 6.25% of In₂O₃'s In sites has no free electrons here in HSE06, though measured Mo-doped films have 2 to 5×10²⁰ cm⁻³. In our tests on F in ZnO and Al in Si, a cutoff of 620 eV with finer grids moved the meta-GGAs' change of gap, Fermi level and mass by at most 1%. For Al in 54 atoms of Si, a finer k-mesh moved HSE06's by 3%, 1% and under 1%. The array's shape matters. For 147 dopants in two shapes of cell, scaled to one concentration, r²SCAN's change of gap differed by a median of 0.012 eV (28% of it), and for one in ten by over 0.04 eV, or more than its own size.", "HSE06, a screened hybrid": {"k_mesh": "2×2×2, shifted off Γ", "spin": "It was started with a moment, and the array's moments are all parallel. An edge's level is the two spins' mean.", "outcome": "It gives no free carriers.", "moment_bohr_magnetons": {"cell": 1.0, "in_the_dopant's_sphere": 0.03, "in_its_neighbours'": 0.15}, "undoped_gap_eV": 1.739, "gap_change_eV": 0.06, "conduction_edge": {"shift_eV": 0.017, "weight_kept_percent": 81, "on_the_dopant_percent": 0.3, "split_in_the_majority_spin_between": [{"shift_eV": 0.006, "weight_percent": 81}, {"shift_eV": 0.282, "weight_percent": 9}], "minority_spin_over_majority_eV": 0.022}, "valence_edge": {"shift_eV": -0.043, "weight_kept_percent": 76, "on_the_dopant_percent": 0.6, "split_in_the_majority_spin_between": [{"shift_eV": -0.101, "weight_percent": 18}, {"shift_eV": -0.043, "weight_percent": 58}, {"shift_eV": 0.13, "weight_percent": 11}], "minority_spin_over_majority_eV": 0.027}, "gap_between_the_cell's_filled_and_empty_bands_at_the_k_points_run_eV": 0.325, "next_valleys": [{"band": "conduction", "at": "L", "from_the_edge_when_undoped_eV": 0.191, "change_eV": 0.06}, {"band": "conduction", "at": "Γ", "from_the_edge_when_undoped_eV": 0.527, "change_eV": null}], "scattering_potential_for_electrons_eV_ang3": 86.0, "impurity_bands_in_the_gap": [{"spin": "majority", "range_at_its_few_k_points_eV": [0.17, 0.48], "on_the_dopant_percent": 6, "on_its_neighbours_percent": 25, "can_hold_electrons": 1}, {"spin": "minority", "range_at_its_few_k_points_eV": [0.81, 1.35], "on_the_dopant_percent": 7, "on_its_neighbours_percent": 24, "can_hold_electrons": 1}, {"spin": "majority", "range_at_its_few_k_points_eV": [1.34, 1.77], "on_the_dopant_percent": 3, "on_its_neighbours_percent": 26, "can_hold_electrons": 1}], "energies_looked_at_eV": [-1.0, 3.2], "notes": ["The cell's own gap is narrower than that between these edges, since other states lie between them.", "Its k-mesh is too coarse to give a wide band's mean level or filling, and may part one such band into several entries."]}, "r²SCAN, a meta-GGA": {"k_mesh": "3×3×3, through Γ", "spin": "It was started with a moment, and the array's moments are all parallel. An edge's level is the two spins' mean.", "outcome": "It gives no free carriers.", "moment_bohr_magnetons": {"cell": 0.99, "in_the_dopant's_sphere": 0.04, "in_its_neighbours'": 0.16}, "undoped_gap_eV": 1.469, "gap_change_eV": 0.042, "conduction_edge": {"shift_eV": 0.015, "weight_kept_percent": 79, "on_the_dopant_percent": 0.3, "split_in_the_majority_spin_between": [{"shift_eV": 0.006, "weight_percent": 79}, {"shift_eV": 0.272, "weight_percent": 10}], "minority_spin_over_majority_eV": 0.019}, "valence_edge": {"shift_eV": -0.027, "weight_kept_percent": 73, "on_the_dopant_percent": 0.7, "split_in_the_majority_spin_between": [{"shift_eV": -0.121, "weight_percent": 14}, {"shift_eV": -0.045, "weight_percent": 58}, {"shift_eV": 0.071, "weight_percent": 15}], "minority_spin_over_majority_eV": -0.012}, "gap_between_the_cell's_filled_and_empty_bands_at_the_k_points_run_eV": 0.177, "next_valleys": [{"band": "conduction", "at": "L", "from_the_edge_when_undoped_eV": 0.229, "change_eV": 0.058}, {"band": "conduction", "at": "Γ", "from_the_edge_when_undoped_eV": 0.626, "change_eV": null}], "scattering_potential_for_electrons_eV_ang3": 89.0, "impurity_bands_in_the_gap": [{"spin": "majority", "mean_eV": 0.32, "range_eV": [0.1, 0.38], "filled_percent": 99, "on_the_dopant_percent": 6, "on_its_neighbours_percent": 25, "can_hold_electrons": 1}, {"spin": "minority", "mean_eV": 0.99, "range_eV": [0.56, 1.12], "filled_percent": 1, "on_the_dopant_percent": 8, "on_its_neighbours_percent": 23, "can_hold_electrons": 1}, {"spin": "majority", "mean_eV": 1.35, "range_eV": [1.15, 1.5], "filled_percent": 0, "on_the_dopant_percent": 4, "on_its_neighbours_percent": 27, "can_hold_electrons": 1}], "energies_looked_at_eV": [-1.2, 2.7], "notes": ["The cell's own gap is narrower than that between these edges, since other states lie between them."]}, "TASK, a meta-GGA made for band gaps": {"k_mesh": "3×3×3, through Γ", "spin": "It was started with a moment, and the array's moments are all parallel. An edge's level is the two spins' mean.", "outcome": "It gives no free carriers.", "moment_bohr_magnetons": {"cell": 1.0, "in_the_dopant's_sphere": 0.03, "in_its_neighbours'": 0.21}, "undoped_gap_eV": 2.083, "gap_change_eV": 0.043, "conduction_edge": {"shift_eV": 0.001, "weight_kept_percent": 77, "on_the_dopant_percent": 0.4, "split_in_the_majority_spin_between": [{"shift_eV": -0.023, "weight_percent": 76}, {"shift_eV": 0.269, "weight_percent": 10}], "minority_spin_over_majority_eV": 0.047}, "valence_edge": {"shift_eV": -0.042, "weight_kept_percent": 79, "on_the_dopant_percent": 0.5, "split_in_the_majority_spin_between": [{"shift_eV": -0.109, "weight_percent": 20}, {"shift_eV": -0.04, "weight_percent": 58}, {"shift_eV": 0.261, "weight_percent": 10}], "minority_spin_over_majority_eV": 0.032}, "gap_between_the_cell's_filled_and_empty_bands_at_the_k_points_run_eV": 0.818, "next_valleys": [{"band": "conduction", "at": "L", "from_the_edge_when_undoped_eV": 0.373, "change_eV": 0.056}, {"band": "conduction", "at": "Γ", "from_the_edge_when_undoped_eV": 0.956, "change_eV": null}], "scattering_potential_for_electrons_eV_ang3": 110.0, "impurity_bands_in_the_gap": [{"spin": "majority", "mean_eV": 0.44, "range_eV": [0.3, 0.48], "filled_percent": 100, "on_the_dopant_percent": 6, "on_its_neighbours_percent": 27, "can_hold_electrons": 1}, {"spin": "minority", "mean_eV": 1.68, "range_eV": [1.3, 1.84], "filled_percent": 0, "on_the_dopant_percent": 8, "on_its_neighbours_percent": 24, "can_hold_electrons": 1}, {"spin": "majority", "mean_eV": 1.93, "range_eV": [1.72, 2.09], "filled_percent": 0, "on_the_dopant_percent": 5, "on_its_neighbours_percent": 27, "can_hold_electrons": 1}], "energies_looked_at_eV": [-1.0, 3.3], "notes": ["The cell's own gap is narrower than that between these edges, since other states lie between them."]}, "LAK, a meta-GGA made for gaps and bonding": {"k_mesh": "3×3×3, through Γ", "spin": "It was started with a moment, and the array's moments are all parallel. An edge's level is the two spins' mean.", "outcome": "It gives no free carriers.", "moment_bohr_magnetons": {"cell": 1.0, "in_the_dopant's_sphere": 0.04, "in_its_neighbours'": 0.17}, "undoped_gap_eV": 1.645, "gap_change_eV": 0.065, "conduction_edge": {"shift_eV": 0.02, "weight_kept_percent": 79, "on_the_dopant_percent": 0.3, "split_in_the_majority_spin_between": [{"shift_eV": 0.01, "weight_percent": 78}, {"shift_eV": 0.244, "weight_percent": 9}], "minority_spin_over_majority_eV": 0.02}, "valence_edge": {"shift_eV": -0.045, "weight_kept_percent": 73, "on_the_dopant_percent": 0.7, "split_in_the_majority_spin_between": [{"shift_eV": -0.121, "weight_percent": 16}, {"shift_eV": -0.043, "weight_percent": 58}, {"shift_eV": 0.114, "weight_percent": 14}], "minority_spin_over_majority_eV": 0.029}, "gap_between_the_cell's_filled_and_empty_bands_at_the_k_points_run_eV": 0.39, "next_valleys": [{"band": "conduction", "at": "L", "from_the_edge_when_undoped_eV": 0.216, "change_eV": 0.023}, {"band": "conduction", "at": "Γ", "from_the_edge_when_undoped_eV": 0.705, "change_eV": null}], "scattering_potential_for_electrons_eV_ang3": 89.0, "impurity_bands_in_the_gap": [{"spin": "majority", "mean_eV": 0.34, "range_eV": [0.16, 0.39], "filled_percent": 100, "on_the_dopant_percent": 6, "on_its_neighbours_percent": 27, "can_hold_electrons": 1}, {"spin": "minority", "mean_eV": 1.18, "range_eV": [0.78, 1.33], "filled_percent": 0, "on_the_dopant_percent": 8, "on_its_neighbours_percent": 24, "can_hold_electrons": 1}, {"spin": "majority", "mean_eV": 1.5, "range_eV": [1.3, 1.65], "filled_percent": 0, "on_the_dopant_percent": 4, "on_its_neighbours_percent": 28, "can_hold_electrons": 1}], "energies_looked_at_eV": [-1.0, 2.8], "notes": ["The cell's own gap is narrower than that between these edges, since other states lie between them."]}, "agreement": "The methods agree on the number of free carriers. At the undoped lattice the gap widens in HSE06, r²SCAN, TASK and LAK."}, "run_times": ["PBEsol relaxation of a doped cell in VASP, 6 runs (64 atoms): 234 to 476 s each on 8 vCPUs (AMD EPYC).", "r²SCAN relaxation of a doped cell in VASP, 3 runs (64 atoms): 384 to 3,504 s each on 32 vCPUs (AMD EPYC, Intel Xeon).", "r²SCAN bands of the doped cell in VASP (64 atoms): 956 s on 32 vCPUs (AMD EPYC).", "r²SCAN bands of the undoped cell in VASP (64 atoms): 456 s on 32 vCPUs (Intel Xeon).", "TASK bands of the doped cell in VASP (64 atoms): 995 s on 32 vCPUs (Intel Xeon).", "TASK bands of the undoped cell in VASP (64 atoms): 607 s on 32 vCPUs (AMD EPYC).", "LAK bands of the doped cell in VASP (64 atoms): 980 s on 32 vCPUs (Intel Xeon).", "LAK bands of the undoped cell in VASP (64 atoms): 454 s on 32 vCPUs (AMD EPYC).", "HSE06 bands of the doped cell in VASP (64 atoms): 4,512 s on 32 vCPUs (AMD EPYC).", "HSE06 bands of the undoped cell in VASP (64 atoms): 2,453 s on 32 vCPUs (AMD EPYC).", "r²SCAN stress of the doped cell in VASP (64 atoms): 1,258 s on 32 vCPUs (AMD EPYC).", "r²SCAN stress of the undoped cell in VASP (64 atoms): 402 s on 32 vCPUs (AMD EPYC)."]}